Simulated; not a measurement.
{"formula": "ZnSiP2", "space_group": "I-42d", "property": "the electronic and static permittivities, Born charges and optical vibrations at Γ", "method": {"name": "the dielectric response, starting from the crystal as relaxed in PBE", "program": "our DFT code", "run_in": "PBE", "as_run": ["Our DFT code calculated the response to a field and the vibrations at Γ by perturbation theory in PBE, for the relaxed crystal. The k-mesh may be coarse for the vibrations. It wasn't refined further, since a small error in their forces would change the static permittivity by under 4%."], "by_quantity": ["birefringence: PBE, of the electrons alone, at long wavelengths; in size", "refractive index: PBE, of the electrons alone, at long wavelengths"], "in_general": "Perturbation theory gives the electronic permittivity and, except in most magnets, the Born charges. Where it can't take the ground state's functional, another stands in. Harmonic vibrations give the ions' part. Against measurements, r²SCAN's electronic permittivity was typically 5% off (HSE06's 2%), at worst 31% high or 66% low, and the top frequency 3%. Across 120 crystals, r²SCAN's static permittivity was typically 4% off below 20, and 21% above. Our DFT code gives the electrons' response and force constants. A repeat uses VASP. Our own scripts take slopes where runs give only forces or Berry phases, impose symmetry and sum rules, find the modes, and apply Gonze and Lee's formulas.", "caveats": ["In our tests r²SCAN's ε∞ was 7% above measurement in GaAs, but 29% in Cu₂O, whose band edge has d states."]}, "notes": ["Our DFT code calculated the response to a field and the vibrations at Γ by perturbation theory in PBE, for the relaxed crystal. The k-mesh may be coarse for the vibrations. It wasn't refined further, since a small error in their forces would change the static permittivity by under 4%."], "caution": "Some of these results are doubtful; see the notes after them.", "structure": {"cell": {"a": 5.417, "c": 10.54}, "sites": [["Zn", "4a", 0, 0, 0], ["Si", "4b", 0, 0, 0.5], ["P", "8d", 0.2672, 0.25, 0.125]], "relaxed_in": "PBE", "starting_structure": "a calculated one from the Open Quantum Materials Database"}, "values": {"electronic_permittivity": 10.58, "static_permittivity": 12.4, "refractive_index": 3.252, "birefringence": 0.021, "lowest_optical_vibration_at_Γ_in_cm⁻¹": 102, "highest_vibration_at_Γ_without_the_longitudinal_shift_in_cm⁻¹": 469, "highest_vibration_at_Γ_with_the_longitudinal_shift_in_cm⁻¹": 492}, "notes_on_the_results": {"notes": ["Electronic permittivity ε∞, with the ions held: 10.53 in the plane of a and b and 10.67 along c, with a mean of 10.58. Well below the gap and above the vibrations, the mean gives a refractive index of 3.252, and the birefringence is 0.021, with the higher index for a field along c. In PBE, whose gaps are usually too narrow, the least direct gap is only 1.36 eV, so the index and the figures that follow from it may be too large. In our tests r²SCAN's ε∞ was 7% above measurement in GaAs, but 29% in Cu₂O, whose band edge has d states.", "Born charges in e, as means over directions: Zn +1.69, Si +2.16, P −1.92 (principal values −2.11, −1.88 and −1.79).", "Static permittivity, with the ions free and the cell held: 12.4 in the plane of a and b and 12.5 along c, with a mean of 12.4. Of the 1.86 that the ions add to the mean, 0.64 comes from the vibration at 469 cm⁻¹ (kinetic energy 56% Si and 43% P), 0.30 from that at 333 cm⁻¹ (81% P and 15% Zn) and 0.30 from that at 469 cm⁻¹ (53% P and 47% Si). The lowest vibration that adds 0.1 or more is at 178 cm⁻¹ (35% Zn, 34% P and 32% Si), and adds 0.20. The polar vibrations' mean frequency, weighted by what each adds and taken over inverse squares, is 320 cm⁻¹. That leaves out those under 178 cm⁻¹, which together add only 0.01.", "Optical vibrations at Γ, without the longitudinal shift, in cm⁻¹: 102* (×2), 128, 142*, 178* (×2), 251* (×2), 313, 313* (×2), 320, 323, 333*, 369, 440* (×2), 446, 469*, 469* (×2). Those marked * are infrared-active. The lowest one's kinetic energy is 74% Zn and 21% P, and the highest one's 56% Si and 43% P. With the field that a long polar wave brings, the highest frequency in any direction is 492 cm⁻¹."], "on_the_method": {"caveats": ["In PBE, whose gaps are usually too narrow, the least direct gap is only 1.36 eV, so the index and the figures that follow from it may be too large."]}}, "run_times": {"this_calculation": ["Our DFT code, PBE DFPT Γ-point phonons, permittivity and Born charges with their ground state (8 atoms, 147 k-points, 960-point k-mesh for the field's response in a reduced basis): 49 s on 16 vCPUs (AMD EPYC)."]}}